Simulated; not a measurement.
{"formula": "C13H12ClN3O4", "space_group": "C2/c", "property": "orbital make-up of the electronic states", "method": {"name": "r²SCAN+rVV10, with Löwdin's projections of the states", "program": "our DFT code", "known_error": "In our tests on 61 crystals, our DFT code and VASP agreed within 0.05 eV on a centre and 1 point on a share nine times in ten, but another choice of orbitals often changes a share by 10 to 60% of itself, and typically moves a centre by 0.1 eV, or by 0.3 for an early metal's d and 0.7 for a metal's p."}, "notes": ["Our DFT code projects the states on free atoms' orbitals, made orthogonal by Löwdin's method, and our own script averages over energy, so counts and shares are approximate.", "A shell's centre is the mean energy of the middle 80% of its filled states, over all its element's atoms, and its marks are the means around their 10% and 90% points. Its count includes its share of the bonds, so a formally empty shell has one too.", "Energies are from the valence-band top, and states are counted down to −12 eV. A shell may have gaps between its marks, so its centre is a mean and needn't be a level. Weight in a distant band can pull a mark far out, and the centre too.", "The shares of the highest filled and the lowest empty state are means over any states that are degenerate with them. Those within 0.3 eV can differ, since a flatter band nearby can outweigh that state.", "The rest of the states lies in shells that aren't named, such as most elements' outer s, or in no orbital, as between the atoms."], "caution": "Some of these results are doubtful; see the notes after them.", "structure": {"cell": {"a": 14.938, "b": 13.266, "c": 6.441, "beta": 101.27}, "sites": [["C", "4e", 0, 0.1649, 0.25], ["C", "8f", 0.0826, 0.0058, 0.2858], ["C", "8f", 0.0829, 0.1136, 0.2845], ["C", "8f", 0.1635, 0.0484, 0.8218], ["C", "8f", 0.1687, 0.1631, 0.3178], ["C", "8f", 0.2469, 0.0024, 0.356], ["C", "8f", 0.2483, 0.1101, 0.3511], ["H", "4e", 0, 0.2469, 0.25], ["H", "4e", 0, 0.8811, 0.25], ["H", "8f", 0.1136, 0.4895, 0.0772], ["H", "8f", 0.1618, 0.13, 0.8226], ["H", "8f", 0.1694, 0.2449, 0.3172], ["H", "8f", 0.1714, 0.378, 0.0704], ["H", "8f", 0.1863, 0.352, 0.625], ["O", "8f", 0.0213, 0.3933, 0.5817], ["O", "8f", 0.0776, 0.2672, 0.8353], ["N", "4e", 0, 0.9578, 0.25], ["N", "8f", 0.1734, 0.4517, 0.1085], ["Cl", "4e", 0, 0.669, 0.25]], "relaxed_in": "r²SCAN+rVV10", "starting_structure": "a measured one from the Crystallography Open Database"}, "values": {"filled_shells": {"C 2p": {"electrons_per_atom": 2.7, "centre_eV": -5.44, "lower_mark_eV": -9.8, "upper_mark_eV": -1.4}, "H 1s": {"electrons_per_atom": 0.6, "centre_eV": -6.91, "lower_mark_eV": -10.3, "upper_mark_eV": -3.9}, "O 2p": {"electrons_per_atom": 4.6, "centre_eV": -4.42, "lower_mark_eV": -9.1, "upper_mark_eV": -2.2}, "N 2p": {"electrons_per_atom": 3.8, "centre_eV": -6.17, "lower_mark_eV": -10.3, "upper_mark_eV": -0.8}, "Cl 3p": {"electrons_per_atom": 1.4, "centre_eV": -9.03, "lower_mark_eV": -9.3, "upper_mark_eV": -7.3}}, "shares_within_0.3_eV_of_the_valence_band_top_percent": {"C 2p": 62, "N 2p": 37, "the rest": 1}, "shares_within_0.3_eV_of_the_conduction_band_bottom_percent": {"C 2p": 76, "N 2p": 21, "the rest": 3}, "shares_of_the_highest_filled_state_percent": {"C 2p": 57, "N 2p": 41, "the rest": 1}, "shares_of_the_lowest_empty_state_percent": {"C 2p": 72, "N 2p": 24, "the rest": 3}}, "ground_state": {"method": "r²SCAN+rVV10", "program": "our DFT code", "energy_above_hull_meV_per_atom": 426, "magnetic_order": "none"}, "notes_on_the_results": {"notes": ["What a shell has below the lowest energy that is counted, as in the 2s bands of N, O and F, is left out, so its count can be short. That limit may run through a band here, so the marks and centres of H 1s and N 2p may depend on it.", "The remaining notes are on the crystal's structure and ground state.", "Its volume ends 6% smaller than in the measured structure from which it began. The calculation leaves out thermal and zero-point expansion.", "In our tests on crystals of molecules, so narrow a gap in r²SCAN+rVV10 was typically 25 to 40% narrower than HSE06's, which may itself be too narrow."]}, "run_times": {"this_property": ["Our DFT code, r²SCAN+rVV10 single point with density of states (66 atoms, 36 k-points, 324-point k-mesh for the density of states): 98 s on 16 vCPUs (AMD EPYC)."]}}